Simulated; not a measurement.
{"fragment": "I", "formula": "I", "covered_by": "Al*, 16 in the cell, or 10.9 a nm²", "face": "θ-CuAl₂(001)", "about": "Part of a network of reactions for the thermal atomic layer deposition of CuAl2 on itself. The slab was cut from the crystal at rev-vdW-DF2's lattice (a = 6.044, c = 4.870 Å), and is 7.1 Å thick, with its lowest 55% of atoms held and Al outermost. In rev-vdW-DF2 it had the lowest surface energy of 29 endings of 9 low-index faces that aren't polar, each in its smallest cell, at chemical potentials midway between those of the film's equilibria with its two neighbouring solids. In rev-vdW-DF2's tests of this slab with Cl, CO and an adatom, a finer k-mesh than the energies' moved an energy of adsorption by up to 0.07 eV (5.8%), a wider cell (where the site was the same) by 0.02 eV (1.8%), and more held layers by 0.10 eV (8.0%), where the percentages are of those energies' mean size. The film is taken to be this form of the crystal, though it may grow in another, or be amorphous.", "method": "Plane-wave PAW DFT in our DFT code. rev-vdW-DF2 made the structures and vibrations, from starts that learned potentials proposed, and r²SCAN+rVV10, optB88-vdW and RPBE are single points on those structures. optB88-vdW is close kin to rev-vdW-DF2, so their agreement shows little. RPBE has no dispersion, so it binds large fragments too weakly, to the slab and to each other. A star marks what is adsorbed. Energies are electronic, with no zero-point energy unless they say so. PET-MAD ran with D3 dispersion. The slab is Al64Cu24, with its lowest 48 atoms held, in a cell of 1.46 nm² by 25 Å, with a dipole correction. Its k-mesh is 3×3 for structures and 3×3 for energies, which are extrapolated from a Gaussian smearing of 0.2 eV. Each energy had a search for lower electronic states. rev-vdW-DF2's also tested for a magnet, and the other methods have spin only where it found one. In a bond or a structure the slab's atoms are marked (s) and the layer's (l), and z is from the slab's highest atom under the layer alone. Atoms count as bonded within 1.22 times the sum of their covalent radii plus 0.1 Å, and hollows of different stacking aren't told apart. Wavenumbers are with the slab held still, so by the reduced mass the stretch of a bond to one of its atoms is too low, by up to about half where that atom is much the lighter. The layer is held still too, so the stretch of a heavy atom's bond to one of its light atoms can be several times too low. The layer serves as the surface. Its atoms stay near their places in the lowest arrangement found in which all touch the slab, and none of the slab's moves by over about 1.8 Å. Each energy is taken against that layer alone. Whatever the equation names is added to the whole layer. Whether such a layer would form, or last at a process's temperature, isn't tested here.", "the_layer_alone_in_rev-vdW-DF2": {"copies_by_their_bonds": {"Al to 4 Al and 1 Cu": 8, "Al to 2 Al": 4, "Al to 1 Al": 2, "Al to 3 Al": 2}, "contacts_of_bonding_length_between_copies": {"Al–Al": 25}}, "known_errors": ["Against 9 binding energies of H, O and small molecules on Ru, Rh and Ir, derived from measurements, the mean absolute error was 0.33 eV (29% of the mean size) in rev-vdW-DF2, 0.49 (43%) in r²SCAN+rVV10, 0.33 (29%) in optB88-vdW and 0.29 (25%) in RPBE. In rev-vdW-DF2, all of them were too strong. RPBE's error is mostly that of NH₃ and two alkanes, which it binds too weakly or not at all. In rev-vdW-DF2, 7 differences between them of over 0.2 eV (0.61 on average) were 25% off, and 100% had the right sign. So rev-vdW-DF2 missed our pass mark (0.2 eV and 25%, with differences under 50% off and 85% right in sign). Trends between faces are barely tested. No measured case had a halogen, a precursor or a large ligand, or was on Mo or a compound.", "That check is of clean faces. Among spectators only two values were checked, water's binding among O on Ru and CO's barrier to burning among O on Rh (with 0.44 of a layer, against the measured 0.5), and the mean absolute error was 0.18 eV (20% of the mean size) in rev-vdW-DF2, 0.33 (37%) in r²SCAN+rVV10, 0.18 (21%) in optB88-vdW and 0.27 (30%) in RPBE. These are too few for a pass.", "A lower arrangement may exist. A fragment that is no step's reactant has seldom had such a start.", "Of 161 random states and tops on covered faces, a search twice as long from another seed found one lower by over 0.1 eV for 29 (18%), by 1.12 eV at most, and only a higher one for 25. It found one for 1 of the 2 that had none.", "In 14 random cases with no spin in the narrower cells, VASP's r²SCAN+rVV10 gave the saddles' heights over their two ends within 0.008 eV of this program's on average (1.0% of their mean size), and 0.04 eV at worst."], "search": "The learned potential PET-MAD relaxed 32 starts. Another learned potential relaxed the lowest again, with more starts. DFT relaxed 4 of the proposed structures.", "reaction": "I(g) → I*", "its_energy_eV": {"covered": {"rev-vdW-DF2": -2.98, "r²SCAN+rVV10": -3.14, "optB88-vdW": -2.98, "RPBE": -2.52, "range": "0.62 eV, 21% of their mean size (0.16 eV without RPBE)", "signs": "agree"}, "clean": {"rev-vdW-DF2": -2.84, "r²SCAN+rVV10": -2.98, "optB88-vdW": -2.83, "RPBE": -2.38}}, "rise_from_the_clean_face_eV": {"rev-vdW-DF2": -0.14, "r²SCAN+rVV10": -0.16, "optB88-vdW": -0.15, "RPBE": -0.14, "range": "0.02 eV, 14% of their mean size (0.02 eV without RPBE)", "signs": "agree"}, "in_rev-vdW-DF2": {"bonded": "I to 2 Al", "bonded_on_the_clean_face": "I to 2 Al", "bonds_to_the_slab_Å": {"I1–Al(l)": [2.67, 2.92]}, "bader_charge_e": -0.71, "work_function_eV": {"the_layer_alone": 4.33, "with_it": 4.32}, "wavenumbers_cm-1": "30 50 110", "structure_Å": "I1 0.00 0.00 4.22; Al(l) 1.25 0.34 1.88; Al(l) -1.68 1.46 2.33"}, "run_times": ["a search for a fragment's layers with the learned potential PET-MAD (116 atoms): 3,541 s on 16 vCPUs (AMD EPYC).", "anneals by molecular dynamics, and relaxations with a learned potential, and not DFT (104 atoms): 121 s on one shared H100.", "relaxations with a learned potential, and not DFT, 2 runs (104 to 105 atoms): 1 to 3 s each on one shared H100.", "rev-vdW-DF2 relaxation of a slab in our DFT code, 9 runs (104 to 105 atoms): 73 to 329 s each on 16 vCPUs (AMD EPYC, Intel Xeon).", "rev-vdW-DF2 single point on a slab in our DFT code, with a search for lower electronic states, 4 runs (104 to 105 atoms): 37 to 941 s each on 16 vCPUs (AMD EPYC, Intel Xeon).", "a search for a fragment's poses with the learned potential PET-MAD (105 atoms): 130 s on 16 vCPUs (Intel Xeon).", "r²SCAN+rVV10 single point on a slab in our DFT code, with a search for lower electronic states, 2 runs (104 to 105 atoms): 154 to 173 s each on 16 vCPUs (AMD EPYC, Intel Xeon).", "optB88-vdW single point on a slab in our DFT code, with a search for lower electronic states, 2 runs (104 to 105 atoms): 57 to 64 s each on 16 vCPUs (AMD EPYC).", "RPBE single point on a slab in our DFT code, with a search for lower electronic states, 2 runs (104 to 105 atoms): 40 to 44 s each on 16 vCPUs (AMD EPYC).", "rev-vdW-DF2 force constants of an adsorbate by finite differences in our DFT code (105 atoms): 141 s on 16 vCPUs (AMD EPYC)."]}